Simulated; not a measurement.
{"formula": "LuFeO3", "space_group": "Pnma", "property": "magnetic ground state among collinear orders", "method": {"name": "r²SCAN+U (U = 2.5 eV on Fe)", "program": "dft", "known_error": "On oxides and halides with a U in our tests, it told rightly whether a magnet has a net moment or is an antiferromagnet in 158 of 184, missed measured ordered moments by 0.3 μB on average, and gave an order to 10 of 11 that really have none. Its competing phases and elements may have used one too. Put on one zero, their energies agreed within 0.13 meV per atom in nine of ten, but about one magnetic run in fifty ended in another state."}, "notes": ["The moments are spins alone, and a site's is that within a sphere whose radius is about 0.4 of its atom's shortest bond.", "In our tests on oxides, the gap in r²SCAN with a U missed measured ones by 0.5 eV on average, and was about as often too wide as too narrow."], "caution": "Some of these results are doubtful; see the notes after them.", "values": {"magnetic_order": "antiferromagnetic", "kind_of_order_is_decided_in_this_method": true, "net_moment_μB_per_formula_unit": 0.0, "site_moments_μB": {"Fe": [3.93, -3.93]}, "list_of_orders": [{"order": "the ground state's order (spins opposed in all of the Fe–Fe pairs at 3.81 Å, none at 5.22 Å and none at 5.39 Å)", "energy_meV_per_magnetic_atom": -192}, {"order": "spins opposed in 5/6 of the Fe–Fe pairs at 3.81 Å, none at 5.22 Å and half at 5.39 Å", "energy_meV_per_magnetic_atom": -166}, {"order": "spins opposed in 2/3 of the Fe–Fe pairs at 3.81 Å, none at 5.22 Å and all at 5.39 Å", "energy_meV_per_magnetic_atom": -140}, {"order": "spins opposed in 2/3 of the Fe–Fe pairs at 3.81 Å, none at 5.22 Å and half at 5.39 Å", "energy_meV_per_magnetic_atom": -131}, {"order": "parallel spins", "energy_meV_per_magnetic_atom": 0}]}, "measured": ["The measured magnetic order is antiferromagnetic, canted, with a weak net moment (quoted by Nikitin et al., arXiv:1808.01269, 2018).", "A real order can be non-collinear, or repeat over a longer distance than any of the few arrangements that are calculated.", "Measured: saturation moment per atom 0.0108 μB (orthoferrite, in a saturating field, weak ferromagnetic moment of canted antiferromagnet)."], "structure": {"cell": {"a": 5.553, "b": 7.588, "c": 5.204}, "sites": [["Lu", "4c", 0.0717, 0.25, 0.478], ["Fe", "4a", 0, 0, 0], ["O", "4c", 0.4519, 0.25, 0.6244], ["O", "8d", 0.1933, 0.5633, 0.6896]], "relaxed_in": "r²SCAN+U (U = 2.5 eV on Fe)", "starting_structure": "a measured one from the Crystallography Open Database"}, "ground_state": {"method": "r²SCAN+U", "program": "dft", "energy_above_hull_meV_per_atom": 0}, "notes_on_the_results": {"notes": ["By their coarse meshes of k-points, the list's energies can be several meV off.", "Spins are opposed in all of the Fe–Fe pairs at 3.80 Å and in none at 5.20 Å. The spins form alternating (110) layers, 2.2 Å apart. The pairs that O bridges at over 140° are Fe–O–Fe at 3.81 Å (142°), all opposed.", "This is the lowest state found from 18 collinear starts. The list's distances and energies, per Fe, are from rougher runs with fewer k-points, on the structure relaxed from parallel spins. With the two compared states relaxed and with the full k-points, this state lies 197 meV per Fe below parallel spins. The list leaves out further states, from −129 up."]}}